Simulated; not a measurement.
{"formula": "LiAgHg2Br6", "space_group": "R-3", "property": "orbital make-up of the electronic states", "method": {"name": "r²SCAN+rVV10, with Löwdin's projections of the states", "program": "our DFT code", "known_error": "In our tests on 61 crystals, our DFT code and VASP agreed within 0.05 eV on a centre and 1 point on a share nine times in ten, but another choice of orbitals often changes a share by 10 to 60% of itself, and typically moves a centre by 0.1 eV, or by 0.3 for an early metal's d and 0.7 for a metal's p."}, "notes": ["Our DFT code projects the states on free atoms' orbitals, made orthogonal by Löwdin's method, and our own script averages over energy, so counts and shares are approximate.", "A shell's centre is the mean energy of the middle 80% of its filled states, over all its element's atoms, and its marks are the means around their 10% and 90% points. Its count includes its share of the bonds, so a formally empty shell has one too.", "Energies are from the valence-band top, and states are counted down to −12 eV, or −17 for Hg 5d and Br 4p. A shell may have gaps between its marks, so its centre is a mean and needn't be a level. Weight in a distant band can pull a mark far out, and the centre too.", "The shares of the highest filled and the lowest empty state are means over any states that are degenerate with them. Those within 0.3 eV can differ, since a flatter band nearby can outweigh that state.", "These states are calculated without spin–orbit coupling, which would split Br 4p and Hg 5d.", "The remaining notes are on the crystal's structure and ground state.", "r²SCAN+rVV10 puts Cu's and Ag's filled d levels too high, so such a compound's gap is typically 1 to 2 eV too narrow, and can close."], "caution": "Some of these results are doubtful; see the notes after them.", "values": {"filled_shells": {"Ag 4d": {"electrons_per_atom": 9.9, "centre_eV": -2.01, "lower_mark_eV": -3.3, "upper_mark_eV": -0.3}, "Hg 5d": {"electrons_per_atom": 10.0, "centre_eV": -6.33, "lower_mark_eV": -6.6, "upper_mark_eV": -5.0}, "Br 4p": {"electrons_per_atom": 5.6, "centre_eV": -2.23, "lower_mark_eV": -4.5, "upper_mark_eV": -0.8}}, "shares_within_0.3_eV_of_the_valence_band_top_percent": {"Br 4p": 58, "Ag 4d": 38, "Hg 5d": 1, "the rest": 2}, "shares_within_0.3_eV_of_the_conduction_band_bottom_percent": {"Br 4p": 31, "Hg 5d": 2, "the rest": 67}, "shares_of_the_highest_filled_state_percent": {"Br 4p": 61, "Ag 4d": 36, "Hg 5d": 2, "the rest": 1}, "shares_of_the_lowest_empty_state_percent": {"Br 4p": 26, "Hg 5d": 2, "the rest": 72}}, "structure": {"cell": {"a": 7.097, "c": 18.853}, "sites": [["Li", "3a", 0, 0, 0], ["Ag", "3b", 0, 0, 0.5], ["Hg", "6c", 0, 0, 0.2521], ["Br", "18f", 0.0113, 0.368, 0.7488]], "relaxed_in": "r²SCAN+rVV10", "starting_structure": "a calculated one from the Alexandria database"}, "ground_state": {"method": "r²SCAN+rVV10", "program": "our DFT code", "energy_above_hull_meV_per_atom": 30, "magnetic_order": "none"}, "notes_on_the_results": {"notes": ["The rest of the states lies in shells that aren't named, such as most elements' outer s, or in no orbital, as between the atoms. At the conduction-band bottom it is so large that the named shells are a poor description. Most metals' empty p shells aren't projected on, so their neighbours' counts and shares take in part of that weight."]}, "run_times": {"this_property": ["Our DFT code, r²SCAN+rVV10 single point with density of states (10 atoms, 5×5×5 k-mesh, 10×10×10 k-mesh for the density of states): 72 s on 16 vCPUs (Intel Xeon)."]}}